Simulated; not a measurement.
{"formula": "ZrO2", "space_group": "P2_1/c", "property": "point defect", "of": {"defect": "Er on Zr's site"}, "method": {"name": "r²SCAN supercell at one k-point, searched from several starting structures in PBEsol, corrected for its size, and set against HSE06's band edges, with the energies of the states that are stable or nearly so from a larger supercell of 144 atoms, with the 4f electrons of Er held in the core, as many as Er³⁺ has", "program": "VASP 6.6.1, with our DFT code for the band edges and the permittivity, and pydefect 0.10.1 for the correction", "known_error": "This sort of defect wasn't checked systematically, but donors' levels deeper than 0.1 eV were 0.4 eV from measured ones on average, and anion vacancies' 0.6 eV; any level at which the 4f shell of Er gains or loses an electron is missing, and so is any charge that needs one; formation energies were 0.5 eV off for Schottky and Frenkel pairs, nearly all in halides, and a like calculation of neutral oxygen vacancies was 0.8 eV off; those tests had no larger supercell."}, "notes": ["Charges from +3 to −1 were calculated, in a supercell of 72 atoms whose images lie 9.6 Å apart. There, at one mean-value k-point, away from Γ, VASP relaxed 54 defect structures with PBEsol, and then, with r²SCAN, the best at each charge that the defect held. A relaxation stops, often at its first step in the second functional, once it is predicted to gain under 4 meV more in the first or 8 meV in the second, and that gain is counted. One that runs out of steps may have up to 50 meV left. The size correction (after Kumagai and Oba) uses a static permittivity of 17 to 23 by axis.", "The 4f electrons of Er are held in the core, so any band edge, level or trapping that they would bring is left out.", "This Er has no valence electron left to give once the defect's charge is −1, so at +1 the further holes are on the host's atoms. Only the nearest neighbours are listed, so longer bonds may be left out. HSE06 often makes so wide a gap too narrow, by a few tenths of an eV or, in the widest, by over 2 eV, so levels may lie further from one edge or both than is given, and one just inside the true gap may be missed. The edges' error also passes into the formation energies of charged states, and of those with a shallow or localised carrier.", "The remaining notes are on the crystal's structure and ground state.", "The gap in r²SCAN is typically 20 to 30% too narrow, by our tests."], "caution": "Some of these results are doubtful; see the notes after them.", "structure": {"cell": {"a": 5.154, "b": 5.225, "c": 5.332, "beta": 99.41}, "sites": [["Zr", "4e", 0.2239, 0.0422, 0.2903], ["O", "4e", 0.0503, 0.7427, 0.5222], ["O", "4e", 0.4313, 0.1674, 0.6551]], "relaxed_in": "r²SCAN", "starting_structure": "a measured one from the Crystallography Open Database"}, "values": {"host_band_gap_eV": 5.21, "stable_charges": [-1], "further_charges_may_be_stable": true, "transition_levels": [], "formation_energy_with_fermi_level_at_valence_band_top_eV": {"-1": 2.6}, "formation_energy_with_fermi_level_in_mid_gap_eV": -0.01, "growth_for_these_energies": {"favours_the_defect": "most", "chemical_potentials_from_elements_at_0_K_eV": {"Er": -8.44, "Zr": -9.03}, "in_equilibrium_with": ["O₂ gas at 1000 K and 1 bar", "solid Er₄Zr₃O₁₂ from the Materials Project"]}}, "ground_state": {"method": "r²SCAN", "program": "our DFT code", "energy_above_hull_meV_per_atom": 0, "magnetic_order": "none"}, "notes_on_the_results": {"notes": ["Aligned by the mean electrostatic potential, HSE06's valence-band top lies 0.70 eV below r²SCAN's, and its conduction-band bottom 0.36 eV above r²SCAN's, whose gap is 4.15 eV with the supercell's settings. Unless it is said below, a deep level stays put while those edges move, so its depth changes by that edge's shift.", "With r²SCAN, VASP also relaxed the states that are stable or nearly so in a larger supercell, of 144 atoms whose images lie 12.5 Å apart, and corrected them likewise. That changed their energies by +0.08 eV at +1, −0.01 eV at 0 with the hole trapped and −0.01 eV at −1. The results include those changes, while the structures, the relaxation that follows a capture and any other state's energy are the first cell's. Counting from the valence-band top, the first cell alone gave (+1/−1) at 0.83 eV. Not all of that is settled.", "At a charge of −1, it has 7 O at 2.16 to 2.34 Å, where Zr had 7 O at 2.05 to 2.27 Å. At a charge of +1, it has 7 O at 2.15 to 2.34 Å, where Zr had 7 O at 2.05 to 2.27 Å, and one O atom has moved 1.0 Å off its site, and two O have formed a bond of 1.51 Å.", "The following capture's numbers are only for information, and aren't settled, since the energy of one of its two charges isn't. At a charge of 0 the defect can capture an electron from the conduction-band bottom, which frees 4.49 eV. The atoms then move, by 2.2 amu^½ Å in mass-weighted distance, and give 0.99 eV to phonons, so the emission peaks at 3.50 eV. Of that relaxation, 0.32 eV is the correction for the cell's size, mostly for the ions' polarisation beyond it. The motion and its forces are only those within the cell. By the forces that set off that motion, the phonons' mean energy is 52 meV, and so the Huang–Rhys factor is 19. That makes the band 0.53 eV wide at half its height in the cold, and 0.61 eV at 300 K. The two states' parabolas cross 3.1 eV up, which is the classical barrier to capture without light. Any error in HSE06's gap passes into these energies. This capture is at the level (0/−1), 0.72 eV above the valence-band top and 4.49 eV below the conduction-band bottom. That isn't among the levels above, since the state at a charge of 0 misses being stable by 0.07 eV where it comes nearest. In that state the hole traps itself. 67% of its orbital is on one O, with 14% in all on two more O nearby. The first O's 2 bonds to Zr, of 2.01 to 2.11 Å, lengthen by 0.11 Å, and its bond to Er, of 2.16 Å, lengthens by 0.07 Å.", "At a charge of +1, but for the move of the valence-band top to HSE06's, holes are bound hardly more deeply than in the perfect crystal, if at all, and may lie on the host. So that charge isn't counted. Whether a charge more positive than −1 is stable isn't known, since that turns on an energy that this method can't give.", "These numbers aren't settled, and are only for information. With the Fermi level at the valence-band top, the formation energy came out at 1.03 eV at a charge of +1 and 1.88 eV at 0. Counted from the valence-band top, the runs put the level (+1/−1) at 0.78 eV.", "O₂ is taken as no richer than at 1000 K and 1 bar, and all else is at 0 K. With the Fermi level less than 2.61 eV below the conduction-band bottom its energy is below zero, so it would form until it had pushed the Fermi level back.", "This defect has settled charges or levels only in r²SCAN, so no other functional confirms them.", "Across a series of dopants on Zr's site in this crystal, r²SCAN, HSE06 and DD-RSH-CAM mostly agree on the trend of the levels that all three give as values. Among 13 dopants, 30 pairs of those levels have the same charges and lie at least 5% of the gap apart in some functional, and all three put 29 of these pairs in the same order. That leaves out any level that one of them doesn't settle, on which they may agree less. On whether a dopant can turn positive, negative, both or neither anywhere in the gap, they agree for 10 of the 10 whose stable charges all three give."]}, "run_times": {"this_property": ["Our DFT code, r²SCAN single point (12 atoms, 72 k-points): 8 s on 4 vCPUs (AMD EPYC).", "Our DFT code, HSE06 single point with band energies (12 atoms, 40 k-points, bands at 5 k-points): 29 s on 16 vCPUs (AMD EPYC).", "Our DFT code, r²SCAN single point with band energies (12 atoms, 126 k-points, bands at 4 k-points): 7 s on 4 vCPUs (AMD EPYC).", "Our DFT code, r²SCAN DFPT Γ-point phonons, permittivity and Born charges with their ground state (12 atoms, 72 k-points, further k-points of its own for the field's response): 28 s on 16 vCPUs (Intel Xeon).", "pydefect, finite-size charge corrections, 66 runs: 2 to 3 s each on 4 vCPUs, summing to 2.8 min.", "Its runs, timed or not, include those on the perfect crystal, and any on an element, but not those behind its hull of competing phases."]}}